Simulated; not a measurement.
{"formula": "La8Al2Sn", "space_group": "Immm", "property": "Mössbauer parameters", "of": {"nucleus": "119Sn"}, "method": {"name": "r²SCAN", "program": "dft", "known_error": "In our tests its isomer shifts missed 27 measured ones by 0.12 mm/s on average, and its splittings were typically a quarter off, and too large for tin(II)."}, "notes": ["The parameters are for atoms at rest. Velocities are for the γ ray of 23.87 keV. The splitting has the sign of eQVzz, for the excited level's tabulated quadrupole moment Q of −132 mb (Stone, IAEA, INDC(NDS)-0833, 2021).", "The isomer shift is against CaSnO₃ or SnO₂, from the density at the nucleus by a straight line that is fitted to the measured shifts of 27 sites. How well it ranks similar crystals hasn't been tested.", "Spin–orbit coupling is left out, which can move the gradients at and beside Sn. In our tests it moved some heavy elements' by next to nothing, and Bi's in Bi₂Se₃ by over half."], "values": {"sites": {"Sn": {"isomer_shift_mm_per_s": 1.83, "quadrupole_splitting_mm_per_s": 0.68, "Vzz_1e21_V_per_m2": -8.14, "asymmetry": 0.19, "Vzz_axis": "along c"}}}, "structure": {"cell": {"a": 5.096, "b": 8.779, "c": 15.702}, "sites": [["La", "4g", 0, 0.3287, 0], ["La", "4i", 0, 0, 0.1474], ["La", "8l", 0, 0.2254, 0.3445], ["Al", "4j", 0.5, 0, 0.306], ["Sn", "2b", 0, 0.5, 0.5]], "relaxed_in": "r²SCAN", "starting_structure": "a calculated one from the Alexandria database"}, "ground_state": {"method": "r²SCAN", "program": "dft", "energy_above_hull_meV_per_atom": 86, "magnetic_order": "none"}, "notes_on_the_results": {"notes": ["By Löwdin's projections, Sn's valence shell holds 1.36 s and 2.97 p electrons, of which the p orbital along the axis of Vzz holds 1.01 electrons, and the two across it 0.98 each on average. These counts move charge from anions to cations, so they compare only between sites with like neighbours, and to about 0.03 electron. In our tests an imbalance of under 0.2 electron followed the gradient poorly. In a few test crystals an s electron was worth about +3.6 mm/s of shift, and a p electron −0.4."]}, "run_times": {"this_property": ["r²SCAN single point with electric field gradients (11 atoms, 540 k-points): 18 s on 16 vCPUs (AMD EPYC).", "r²SCAN single point with electric field gradients (11 atoms, 240 k-points): 44 s on 4 vCPUs (Intel Xeon).", "r²SCAN single point (11 atoms, 240 k-points): 67 s on 4 vCPUs (Intel Xeon).", "Together these used 12 vCPU-minutes."]}}